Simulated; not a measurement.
{"material": "Hf0.5Zr0.5O2 with Ca on 3.12% of the cation sites and compensating vacancies on 1.56% of the O sites, as a (001) film at -1% biaxial strain", "series": ["Hf0.5Zr0.5O2 with 1 X on cation sites and 1 anion vacancy, in a cell of 32 formula units, as a (001) film at -1% strain: the element X changes", "Hf0.5Zr0.5O2 with 1 Ca on cation sites and 1 anion vacancy, in a cell of 32 formula units, as a (001) film: the strain changes", "Fluorite oxides with 1 Ca on cation sites and 1 anion vacancy, in a cell of 32 formula units, as a (001) film at -1% strain: the host changes"], "method": "Plane-wave PAW DFT in our DFT code, with static nuclei, in a neutral periodic cell of 32 formula units, Zr16Hf15CaO63. Structures were searched with the learned potential PET-MAD, which also proposed the steps, and relaxed on r²SCAN+rVV10's forces at the k-point (¼, ¼, ¼). Values in r²SCAN, PBEsol and LDA are each relaxed again in that functional, on its own lattice, and HSE06's are single points on the r²SCAN+rVV10 structures. Energies, gaps and charges are taken on four k-points that include Γ, after a search for lower electronic states, which also tries spin in the main method, and in the others if the gap is narrow. A gap is between the last filled and the first empty level there, a defect's included. The smooth cutoff is centred at 570 eV, or 510 eV in HSE06. The film is a bulk cell with no surfaces, whose plane is held at this strain from the same composition's stress-free polar phase (positive is tensile). It can stretch and shear out of that plane. The polar phase's long axis is a, its polar and spacer layers alternate along b, and its polar axis is c. Space groups are those of the pure oxides. Each phase was tested for a plateau by relaxing its atoms further, towards 0.001 eV/Å, and then its cell if they moved, and any fall of over 0.5 meV per formula unit was kept. The cations are in one fixed quasi-random arrangement. VASP 6.6.1 repeated the r²SCAN+rVV10 points at (¼, ¼, ¼) and 600 eV. Coordinations are Hoppe's effective ones, with their weighted bond lengths. PET-MAD tried each compensating vacancy or guest anion on each site in turn, separately in each stress-free phase. The search for the tetragonal phase leans against forms in which Hf and Zr lose their eighth bond, and of two searches for a sevenfold phase, one that keeps it whole is preferred to one that half collapses. Each rival phase is clamped to the same plane, in the lowest of the orientations that fit it best. The polar phase has the film's named orientation, and is listed again in its own lowest one, which is the fair match for its rivals. Lattices are in the first one's axes. The orientations that are tried follow the pure phase's shape and symmetry, so with dopants or vacancies an untried one can lie lower. The other methods keep the main one's orientations, which needn't be their lowest, as the functionals differ in how far they favour a denser one. A phase that wasn't found may last in an orientation that fits less well. Two cells' levels are lined up by the mean electrostatic potential at their O atoms. There is no vibrational, surface or interface energy.", "known_errors": ["The checks against measurements give mean differences, for r²SCAN+rVV10 unless another method is named. Our marks were set beforehand. A value's is in brackets, and changes between compositions or stresses have to be within 50% of their size, with 80% going the right way.", "The polar phase's lattice constants, against measured ones of HfO2 with Ce, Y or Zr and of ZrO2: 0.6% off on 16 values (mark 1%). This met our marks.", "The HSE06 gap, against a film of Hf0.5Zr0.5O2: 6% too high on 1 value (mark 10%). This met our marks.", "The tetragonal phase's energy over the monoclinic's at 0 K, against the heats of that change in hot HfO2 and ZrO2: 28% too high on 2 values (mark 30%); the change is 98% off. This missed our marks.", "Whether the dopants with which one lab found a high remanent polarisation (Y, La, Sr, Ba, Nd, Sm and Er) favour polar over monoclinic HfO2, at 6.25%, more than those with a low one (Al, Ga, In, Mg, Co and Ni): 42 of 42 pairs go the right way. This met our marks. The order within either group wasn't tested.", "Which way HfO2's phases move with more Y, Sr, Ba, Mg or Ce, against experiment: 5 of 6 go the right way. This met our marks. The wrong one is Mg's.", "Other dopants weren't checked, nor the effects of vacancies or strain.", "VASP's r²SCAN+rVV10 differs by 6% on 23 energies (of 36 meV per formula unit on average).", "In undoped crystals, on 33 energies (of 47 meV per formula unit on average), the differences from the RPA are 6% for r²SCAN+rVV10, 33% for r²SCAN, 13% for PBEsol, 35% for LDA and 50% for HSE06.", "A doped cell's stress-free phases are searched twice, the second time harder. So a lower form may remain.", "Another quasi-random arrangement of the dopants changed 84 energies between phases by 24% on average, and 28 meV per formula unit at most."], "energy_over_the_polar_phase_meV_per_formula_unit": {"monoclinic (P2₁/c)": {"r²SCAN+rVV10": -22.7, "r²SCAN": -37.4, "PBEsol": -38.4, "LDA": -26.2, "HSE06": -45.1, "r²SCAN+rVV10 in VASP": -23.0, "methods_agree_on_the_sign": "yes"}, "antipolar orthorhombic (Pbca)": {"r²SCAN+rVV10": -19.6, "r²SCAN": -16.8, "PBEsol": -16.4, "LDA": -17.5, "HSE06": -15.2, "r²SCAN+rVV10 in VASP": -19.6, "methods_agree_on_the_sign": "yes"}, "tetragonal (P4₂/nmc)": {"r²SCAN+rVV10": 36.6, "r²SCAN": 40.8, "PBEsol": 34.5, "LDA": 21.3, "HSE06": 37.5, "r²SCAN+rVV10 in VASP": 37.3, "methods_agree_on_the_sign": "yes"}, "best-oriented polar": {"r²SCAN+rVV10": 0.0, "r²SCAN": 0.0, "PBEsol": 0.0, "LDA": 0.0, "HSE06": 0.0, "r²SCAN+rVV10 in VASP": 0.0, "methods_agree_on_the_sign": "too close to tell"}}, "lowest_of_these": {"r²SCAN+rVV10": "monoclinic", "r²SCAN": "monoclinic", "PBEsol": "monoclinic", "LDA": "monoclinic", "HSE06": "monoclinic", "r²SCAN+rVV10 in VASP": "monoclinic"}, "changes": {"from": "Hf0.5Zr0.5O2 with Ca on 3.12% of the cation sites and compensating vacancies on 1.56% of the O sites, as a (001) film at 0% biaxial strain", "the monoclinic (P2₁/c) phase's energy over that of the polar phase in the film's named orientation, in meV per formula unit": {"r²SCAN+rVV10": 3.8, "r²SCAN": 2.9, "PBEsol": 4.2, "LDA": 5.2, "HSE06": 3.8, "methods_agree_on_the_sign": "yes"}, "the antipolar orthorhombic (Pbca) phase's energy over that of the polar phase in the film's named orientation, in meV per formula unit": {"r²SCAN+rVV10": -6.3, "r²SCAN": -6.7, "PBEsol": -5.7, "LDA": -5.3, "HSE06": -6.6, "methods_agree_on_the_sign": "yes"}, "the tetragonal (P4₂/nmc) phase's energy over that of the polar phase in the film's named orientation, in meV per formula unit": {"r²SCAN+rVV10": -5.6, "r²SCAN": -3.8, "PBEsol": -6.5, "LDA": -10.6, "HSE06": -6.0, "methods_agree_on_the_sign": "yes"}, "the best-oriented polar phase's energy over that of the polar phase in the film's named orientation, in meV per formula unit": {"r²SCAN+rVV10": 0.0, "r²SCAN": 0.0, "PBEsol": 0.0, "LDA": 0.0, "HSE06": 0.0, "methods_agree_on_the_sign": "too close to tell"}, "the polar phase's gap, in eV": {"r²SCAN+rVV10": 0.04, "r²SCAN": 0.03, "PBEsol": 0.03, "LDA": 0.03, "HSE06": 0.03, "methods_agree_on_the_sign": "too close to tell"}, "the polar phase's last filled and first empty levels, in eV": {"HSE06": [0.01, 0.04]}}, "phases": {"polar orthorhombic (Pca2₁)": {"search": "PET-MAD relaxed 17 starts, of which 17 kept this phase, and r²SCAN+rVV10 refined 1.", "r²SCAN+rVV10": {"a_b_c_A": [5.2, 4.994, 5.117], "angles_deg": [89.9, 90.2, 90.0], "volume_per_cation_site_A3": 33.23, "by_element": {"Ca": {"coordination": 5.9, "bond_A": 2.287, "bader_charge_e": 1.57}, "Hf": {"coordination": 6.7, "bond_A": 2.121, "bader_charge_e": 2.73}, "Zr": {"coordination": 6.7, "bond_A": 2.135, "bader_charge_e": 2.69}, "O": {"coordination": 3.4, "bond_A": 2.129, "bader_charge_e": -1.36}}, "mean_anion_shifts_from_fluorite_A": {"tetragonal_along_a": 0.336, "polar_along_c": 0.281, "antipolar_along_c": 0.277}, "mean_stress_in_the_plane_GPa": -4.7, "rms_shift_from_the_pure_phase_A": 0.09}, "r²SCAN": {"a_b_c_A": [5.216, 5.005, 5.131], "angles_deg": [89.8, 90.2, 90.0]}, "PBEsol": {"a_b_c_A": [5.192, 4.988, 5.111], "angles_deg": [89.8, 90.2, 90.0]}, "LDA": {"a_b_c_A": [5.147, 4.951, 5.071], "angles_deg": [89.8, 90.2, 90.0]}, "gap_eV": {"r²SCAN+rVV10": 4.0, "r²SCAN": 4.06, "PBEsol": 3.59, "LDA": 3.56, "HSE06": 5.14}, "lowest_sites_found": [{"what": "anion vacancy", "bonded_sites": ["Ca", "Hf", "Zr"], "nearest_dopant_A": 2.0}]}, "monoclinic (P2₁/c)": {"search": "PET-MAD relaxed 20 starts, of which 20 kept this phase, and r²SCAN+rVV10 refined 3.", "r²SCAN+rVV10": {"a_b_c_A": [5.2, 4.994, 5.32], "angles_deg": [98.3, 90.0, 90.0], "volume_per_cation_site_A3": 34.18, "by_element": {"Ca": {"coordination": 5.8, "bond_A": 2.26, "bader_charge_e": 1.57}, "Hf": {"coordination": 6.6, "bond_A": 2.114, "bader_charge_e": 2.71}, "Zr": {"coordination": 6.6, "bond_A": 2.128, "bader_charge_e": 2.68}, "O": {"coordination": 3.4, "bond_A": 2.124, "bader_charge_e": -1.35}}, "mean_stress_in_the_plane_GPa": -5.3}, "r²SCAN": {"a_b_c_A": [5.216, 5.005, 5.351], "angles_deg": [98.4, 90.0, 90.0]}, "PBEsol": {"a_b_c_A": [5.192, 4.988, 5.332], "angles_deg": [98.6, 90.1, 90.0]}, "LDA": {"a_b_c_A": [5.147, 4.951, 5.28], "angles_deg": [98.6, 90.0, 90.0]}, "gap_eV": {"r²SCAN+rVV10": 4.21, "r²SCAN": 4.31, "PBEsol": 3.78, "LDA": 3.72, "HSE06": 5.35}, "last_filled_and_first_empty_levels'_shifts_from_the_polar_phase_eV": {"HSE06": [-0.08, 0.13]}, "lowest_sites_found": [{"what": "anion vacancy", "bonded_sites": ["Ca", "Hf", "Zr"], "nearest_dopant_A": 2.0}]}, "antipolar orthorhombic (Pbca)": {"search": "PET-MAD relaxed 19 starts, of which 19 kept this phase, and r²SCAN+rVV10 refined 2.", "r²SCAN+rVV10": {"a_b_c_A": [5.2, 4.994, 5.112], "angles_deg": [89.9, 89.9, 90.0], "volume_per_cation_site_A3": 33.19, "by_element": {"Ca": {"coordination": 6.0, "bond_A": 2.295, "bader_charge_e": 1.58}, "Hf": {"coordination": 6.7, "bond_A": 2.122, "bader_charge_e": 2.72}, "Zr": {"coordination": 6.7, "bond_A": 2.142, "bader_charge_e": 2.69}, "O": {"coordination": 3.4, "bond_A": 2.133, "bader_charge_e": -1.36}}, "mean_stress_in_the_plane_GPa": -3.2}, "r²SCAN": {"a_b_c_A": [5.216, 5.005, 5.125]}, "PBEsol": {"a_b_c_A": [5.192, 4.988, 5.106], "angles_deg": [89.9, 89.9, 90.0]}, "LDA": {"a_b_c_A": [5.147, 4.951, 5.065], "angles_deg": [89.9, 89.9, 90.0]}, "gap_eV": {"r²SCAN+rVV10": 4.27, "r²SCAN": 4.35, "PBEsol": 3.8, "LDA": 3.75, "HSE06": 5.42}, "last_filled_and_first_empty_levels'_shifts_from_the_polar_phase_eV": {"HSE06": [-0.11, 0.17]}, "lowest_sites_found": [{"what": "anion vacancy", "bonded_sites": ["Ca", "Hf", "Hf"], "nearest_dopant_A": 2.0}]}, "tetragonal (P4₂/nmc)": {"search": "PET-MAD relaxed 18 starts, of which 18 kept this phase, and r²SCAN+rVV10 refined 2.", "r²SCAN+rVV10": {"a_b_c_A": [5.2, 4.994, 5.093], "angles_deg": [90.5, 90.2, 90.0], "volume_per_cation_site_A3": 33.07, "by_element": {"Ca": {"coordination": 6.7, "bond_A": 2.31, "bader_charge_e": 1.58}, "Hf": {"coordination": 6.5, "bond_A": 2.128, "bader_charge_e": 2.73}, "Zr": {"coordination": 6.7, "bond_A": 2.151, "bader_charge_e": 2.7}, "O": {"coordination": 3.3, "bond_A": 2.143, "bader_charge_e": -1.36}}, "mean_stress_in_the_plane_GPa": -3.2, "rms_shift_from_the_pure_phase_A": 0.11, "share_of_Hf_and_Zr_with_eight_bonds_of_those_that_vacancies_allow": 1}, "r²SCAN": {"a_b_c_A": [5.216, 5.005, 5.107], "angles_deg": [90.5, 90.2, 90.0]}, "PBEsol": {"a_b_c_A": [5.192, 4.988, 5.085], "angles_deg": [90.5, 90.2, 90.0]}, "LDA": {"a_b_c_A": [5.147, 4.951, 5.04], "angles_deg": [90.5, 90.2, 90.0]}, "gap_eV": {"r²SCAN+rVV10": 4.46, "r²SCAN": 4.5, "PBEsol": 4.0, "LDA": 3.99, "HSE06": 5.61}, "last_filled_and_first_empty_levels'_shifts_from_the_polar_phase_eV": {"HSE06": [-0.04, 0.43]}, "lowest_sites_found": [{"what": "anion vacancy", "bonded_sites": ["Ca", "Hf", "Hf", "Zr"], "nearest_dopant_A": 2.1}]}, "best-oriented polar": {"search": "PET-MAD relaxed 20 starts, of which 20 kept this phase, and r²SCAN+rVV10 refined 3.", "r²SCAN+rVV10": {"a_b_c_A": [5.2, 4.994, 5.117], "angles_deg": [89.9, 90.2, 90.0], "volume_per_cation_site_A3": 33.23, "by_element": {"Ca": {"coordination": 5.9, "bond_A": 2.287, "bader_charge_e": 1.57}, "Hf": {"coordination": 6.7, "bond_A": 2.121, "bader_charge_e": 2.73}, "Zr": {"coordination": 6.7, "bond_A": 2.135, "bader_charge_e": 2.69}, "O": {"coordination": 3.4, "bond_A": 2.129, "bader_charge_e": -1.36}}, "mean_stress_in_the_plane_GPa": -4.7}, "r²SCAN": {"a_b_c_A": [5.216, 5.005, 5.131], "angles_deg": [89.8, 90.2, 90.0]}, "PBEsol": {"a_b_c_A": [5.192, 4.988, 5.111], "angles_deg": [89.8, 90.2, 90.0]}, "LDA": {"a_b_c_A": [5.147, 4.951, 5.071], "angles_deg": [89.8, 90.2, 90.0]}, "gap_eV": {"r²SCAN+rVV10": 4.0, "r²SCAN": 4.06, "PBEsol": 3.59, "LDA": 3.56, "HSE06": 5.14}, "last_filled_and_first_empty_levels'_shifts_from_the_polar_phase_eV": {"HSE06": [0.0, 0.0]}}, "non-polar orthorhombic (Pbcn)": {"not_found": "It wasn't found without stress, so it wasn't tried as a film."}}, "r²SCAN+rVV10_structure_of_the_polar_phase": {"cell_A": [[10.401, 0.0, 0.0], [0.0, 9.989, 0.0], [-0.028, 0.027, 10.235]], "fractional_positions": {"Ca": "0.0110 0.0066 0.0062", "Hf": "0.0180 0.0107 0.4973; 0.9849 0.2398 0.7493; 0.0183 0.5061 0.4975; 0.9848 0.7409 0.2541; 0.2672 0.2406 0.4995; 0.2697 0.7427 0.4997; 0.4828 0.2417 0.2499; 0.4840 0.2402 0.7493; 0.5114 0.5054 0.0016; 0.5172 0.5087 0.5021; 0.4822 0.7411 0.2514; 0.7368 0.0126 0.7471; 0.7675 0.2413 0.9987; 0.7682 0.2409 0.4996; 0.7484 0.7371 0.0117", "Zr": "0.9860 0.2410 0.2478; 0.0141 0.5136 0.0016; 0.9910 0.7353 0.7332; 0.2335 0.0101 0.2509; 0.2318 0.0107 0.7502; 0.2627 0.2389 0.9982; 0.2350 0.5101 0.2489; 0.2352 0.5061 0.7513; 0.2663 0.7438 0.9983; 0.5176 0.0111 0.9992; 0.5174 0.0113 0.4987; 0.4849 0.7420 0.7495; 0.7371 0.0138 0.2461; 0.7343 0.5055 0.2541; 0.7356 0.5074 0.7549; 0.7648 0.7430 0.5018", "O": "0.1349 0.1501 0.1294; 0.1196 0.1483 0.3770; 0.1311 0.1465 0.6222; 0.1246 0.1568 0.8690; 0.0647 0.4161 0.1811; 0.1843 0.4106 0.4311; 0.0664 0.4115 0.6790; 0.1847 0.4166 0.9363; 0.1302 0.6520 0.1248; 0.1196 0.6467 0.3760; 0.1353 0.6444 0.6211; 0.1128 0.6465 0.8721; 0.0704 0.9098 0.2043; 0.1885 0.9148 0.4410; 0.0628 0.9131 0.6807; 0.1800 0.9009 0.9195; 0.3849 0.1050 0.1241; 0.3698 0.1072 0.3753; 0.3835 0.1062 0.6244; 0.3701 0.1026 0.8744; 0.3170 0.3403 0.1825; 0.4347 0.3406 0.4321; 0.3168 0.3386 0.6803; 0.4335 0.3392 0.9275; 0.3826 0.6044 0.1263; 0.3691 0.6057 0.3760; 0.3840 0.6044 0.6248; 0.3662 0.6057 0.8759; 0.3206 0.8414 0.1790; 0.4356 0.8411 0.4283; 0.3175 0.8393 0.6792; 0.4392 0.8400 0.9311; 0.6305 0.1489 0.1237; 0.6203 0.1480 0.3733; 0.6330 0.1485 0.6242; 0.6182 0.1459 0.8740; 0.5648 0.4101 0.1816; 0.6834 0.4109 0.4337; 0.5673 0.4120 0.6844; 0.6844 0.4153 0.9353; 0.6271 0.6428 0.1313; 0.6163 0.6469 0.3790; 0.6352 0.6444 0.6298; 0.6124 0.6436 0.8807; 0.5748 0.9049 0.1753; 0.6862 0.9121 0.4283; 0.5693 0.9116 0.6798; 0.7006 0.9116 0.9282; 0.8748 0.1160 0.1287; 0.8705 0.1045 0.3758; 0.8832 0.1052 0.6223; 0.8637 0.1143 0.8685; 0.8178 0.3457 0.1760; 0.9322 0.3412 0.4287; 0.8155 0.3409 0.6776; 0.9285 0.3528 0.9207; 0.8776 0.6082 0.1261; 0.8681 0.6062 0.3769; 0.8844 0.6006 0.6249; 0.8684 0.6437 0.8798; 0.8287 0.8486 0.1638; 0.9351 0.8377 0.4348; 0.8205 0.8413 0.6838"}}, "run_times": ["one phase's search with PET-MAD, and its r²SCAN+rVV10 relaxations in our DFT code, 5 runs (95 atoms): 426 to 1,090 s each on 4 vCPUs (AMD EPYC).", "one phase's search with PET-MAD, and its r²SCAN+rVV10 relaxations in our DFT code, 5 runs (95 atoms): 590 to 1,316 s each on 8 vCPUs (AMD EPYC).", "tighter r²SCAN+rVV10 relaxations of the phases in our DFT code, 6 runs (95 atoms): 64 to 121 s each on 8 vCPUs (AMD EPYC, Intel Xeon).", "one phase's r²SCAN+rVV10 relaxations in our DFT code as a clamped film, with starts and steps from PET-MAD, 5 runs (95 atoms): 133 to 395 s each on 8 vCPUs (AMD EPYC, Intel Xeon).", "r²SCAN+rVV10 single points in our DFT code, with a search for lower electronic states and Bader charges (95 atoms): 3,071 s on 8 vCPUs (Intel Xeon).", "the phases, bands and saddle relaxed again in r²SCAN, in our DFT code, with steps from PET-MAD (95 atoms): 7,413 s on 8 vCPUs (Intel Xeon).", "tighter r²SCAN relaxations of the phases in our DFT code (95 atoms): 930 s on 8 vCPUs (Intel Xeon).", "r²SCAN single points in our DFT code, with a search for lower electronic states (95 atoms): 774 s on 8 vCPUs (AMD EPYC).", "the phases, bands and saddle relaxed again in PBEsol, in our DFT code, with steps from PET-MAD (95 atoms): 2,914 s on 8 vCPUs (Intel Xeon).", "tighter PBEsol relaxations of the phases in our DFT code (95 atoms): 255 s on 8 vCPUs (AMD EPYC).", "PBEsol single points in our DFT code, with a search for lower electronic states (95 atoms): 341 s on 8 vCPUs (Intel Xeon).", "the phases, bands and saddle relaxed again in LDA, in our DFT code, with steps from PET-MAD (95 atoms): 3,931 s on 8 vCPUs (Intel Xeon).", "tighter LDA relaxations of the phases in our DFT code (95 atoms): 139 s on 8 vCPUs (AMD EPYC).", "LDA single points in our DFT code, with a search for lower electronic states (95 atoms): 634 s on 8 vCPUs (Intel Xeon).", "HSE06 single points in our DFT code, with a search for lower electronic states (95 atoms): 5,257 s on 16 vCPUs (Intel Xeon)."]}